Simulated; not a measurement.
{"formula": "PbTiTeO6", "space_group": "P-31c", "property": "electric field gradients and quadrupole couplings", "method": {"name": "r²SCAN", "program": "dft", "known_error": "In our tests on 74 crystals, 83 quadrupole couplings of various elements lay typically 10% from the measured ones, and within 25% four times in five, though small ones can be far off."}, "notes": ["The gradients are for atoms at rest. Vzz is the tensor's principal value of largest size. A coupling is the size of eQVzz/h, for the isotope's tabulated quadrupole moment Q (Stone, IAEA, INDC(NDS)-0833, 2021).", "Spin–orbit coupling is left out, which can move the gradients at and beside Pb and Te. In our tests it moved some heavy elements' by next to nothing, and Bi's in Bi₂Se₃ by over half.", "We haven't compared a gradient at Pb with measurement, so the known error doesn't cover it.", "The remaining notes are on the crystal's structure and ground state.", "The gap in r²SCAN is typically 20 to 30% too narrow, by our tests."], "values": {"sites": {"Pb": {"Vzz_1e21_V_per_m2": -8.25, "asymmetry": 0.0}, "Ti": {"Vzz_1e21_V_per_m2": 1.74, "asymmetry": 0.0, "Vzz_axis": "along c", "isotope": "49Ti", "quadrupole_coupling_size_MHz": 10.4, "highest_NQR_line_MHz": 2.22}, "Te": {"Vzz_1e21_V_per_m2": 1.2, "asymmetry": 0.0}, "O": {"Vzz_1e21_V_per_m2": 9.04, "asymmetry": 0.38, "isotope": "17O", "quadrupole_coupling_size_MHz": 5.59, "highest_NQR_line_MHz": 1.63}}}, "structure": {"cell": {"a": 5.22, "c": 10.741}, "sites": [["Pb", "2b", 0, 0, 0], ["Ti", "2c", "1/3", "2/3", 0.25], ["Te", "2d", "2/3", "1/3", 0.25], ["O", "12i", 0.0056, 0.3872, 0.6494]], "relaxed_in": "r²SCAN", "starting_structure": "a calculated one from the Alexandria database"}, "ground_state": {"method": "r²SCAN", "program": "dft", "energy_above_hull_meV_per_atom": 0, "magnetic_order": "none"}, "run_times": {"this_property": ["r²SCAN single point with electric field gradients (18 atoms, 196 k-points): 13 s on 4 vCPUs (AMD EPYC)."]}}